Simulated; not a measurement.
{"formula": "Ba3Mn2TaO9", "space_group": "C2/m", "property": "relaxed structure and formation energy", "method": {"name": "r²SCAN+U (U = 1.7 eV on Mn)", "program": "dft", "known_error": "On oxides and halides with a U in our tests, it missed measured formation enthalpies by 0.03 eV per atom and volumes by 1% on average. Its competing phases and elements may have used one too. Put on one zero, their energies agreed within 0.13 meV per atom in nine of ten, but about one magnetic run in fifty ended in another state."}, "notes": ["A learned potential took the relaxation's first steps, and DFT finished it. No distortion of lower symmetry was looked for, except any that an order of spins or orbitals brings, so the crystal may be unstable against one.", "The values with spin–orbit coupling rest on a further run, with no atom moved and the spins started along c. All the others leave it out.", "The hull is built from a list of measured and predicted phases of these elements, in the same method. Most of those were relaxed by a learned potential and then loosely by DFT, which in a few left the potential's cell as it was.", "The energies of the metals with a U, and of O₂, F₂ and Cl₂, each have a shift that is fitted to measured formation enthalpies.", "A label such as Ba1 counts that element's sites, in the structure's order.", "The formation energy is relative to bcc Ba, Mn's fitted energy, bcc Ta and O₂'s fitted energy.", "Our list of phases has no other structure of this formula, so none was compared.", "Its gap is called direct or indirect in the zone of the magnetic cell, which is twice as large as the crystal's primitive cell and folds its bands.", "In our tests on oxides, the gap in r²SCAN with a U missed measured ones by 0.5 eV on average, and was about as often too wide as too narrow.", "r²SCAN+U can choose the wrong magnetic order, or give one to a crystal that really has none."], "caution": "Some of these results are doubtful; see the notes after them.", "structure": {"cell": {"a": 9.983, "b": 5.57, "c": 6.957, "beta": 92.72}, "sites": [["Ba", "2a", 0, 0, 0], ["Ba", "4i", 0.3324, 0, 0.674], ["Mn", "4i", 0.3347, 0, 0.1586], ["Ta", "2c", 0, 0, 0.5], ["O", "2b", 0, 0.5, 0], ["O", "4e", 0.25, 0.25, 0], ["O", "4i", 0.1589, 0, 0.3418], ["O", "8j", 0.0849, 0.2543, 0.6698]], "relaxed_in": "r²SCAN+U (U = 1.7 eV on Mn)", "before_relaxation": {"source": "a calculated one from the Alexandria database", "space_group": "P-3m1", "cell": {"a": 5.749, "c": 7.045}, "sites": [["Ba", "1a", 0, 0, 0], ["Ba", "2d", "1/3", "2/3", 0.3244], ["Mn", "2d", "1/3", "2/3", 0.839], ["Ta", "1b", 0, 0, 0.5], ["O", "3e", 0.5, 0, 0], ["O", "6i", 0.1651, 0.8349, 0.6646]]}}, "values": {"formation_energy_eV_per_atom": -2.862, "energy_above_hull_meV_per_atom": 36, "band_gap_eV": 1.0, "gap_is_direct": false, "least_direct_gap_eV": 1.02, "density_g_per_cm3": 7.28, "volume_Å3_per_atom": 12.88, "magnetic_order": "antiferromagnetic", "kind_of_order_is_decided_in_this_method": true, "net_moment_μB_per_formula_unit": 0.0, "formation_energy_with_spin_orbit_eV_per_atom": -2.861, "band_gap_with_spin_orbit_eV": 1.0, "dimensions_of_bonding": 3, "is_polar": false, "nearest_neighbours_Å": {"Mn–O": 1.94, "Ta–O": 1.97, "Ba–O": 2.75}, "neighbours": {"Ba1 and Ba2": "12 O at 2.75 to 2.91 Å [BaO₁₂ cuboctahedron]", "Mn": "6 O at 1.94 to 2.22 Å [MnO₆ octahedron, uneven bonds]", "Ta": "6 O (2 at 1.97 and 4 at 2.01 Å) [TaO₆ octahedron]", "O1 and O2": "2 Mn at 1.94 to 2.03 Å (180° apart) and 4 Ba at 2.75 to 2.86 Å", "O3": "1 Ta at 1.97 Å, 1 Mn at 2.22 Å (Ta–O–Mn 179°) and 4 Ba (3 at 2.79 and 1 at 2.82 Å)", "O4": "1 Mn at 1.96 Å, 1 Ta at 2.01 Å (Mn–O–Ta 179°) and 4 Ba at 2.85 to 2.91 Å"}, "shortest_distances_of_other_pairs_Å": {"Ba–Mn": 3.37, "Ba–Ta": 3.48, "Mn–Mn": 3.89, "Ba–Ba": 3.92, "Mn–Ta": 3.97}, "lowest_mixture_of_other_formulas": [{"formula": "BaMnO3", "space_group": "P6_3mc", "share_of_atoms": 0.5, "formation_energy_eV_per_atom": -2.539, "structure_is_from": "the Materials Project"}, {"formula": "Ba3MnTa2O9", "space_group": "P-3m1", "share_of_atoms": 0.5, "formation_energy_eV_per_atom": -3.257, "structure_is_from": "the Materials Project"}], "energy_above_that_mixture_meV_per_atom": 36}, "notes_on_the_results": {"notes": ["The crystal's relaxation began in space group P-3m1 with 15 atoms in the primitive cell, and didn't keep that symmetry.", "Through its 12 O, Ba1 shares faces with 6 Ba, 6 Mn and 2 Ta, and corners with 12 Ba. Through its 12 O, Ba2 shares faces with 6 Ba, 5 Mn and 3 Ta, and corners with 12 Ba. Through its 6 O, Mn shares faces with 8 Ba, and corners with 3 Mn (Mn–O–Mn 180°) and 3 Ta. Through its 6 O, Ta shares faces with 8 Ba, and corners with 6 Mn.", "Against the structure on which the magnetic orders were first compared, the lowest one's relaxation strains the crystal by up to 3.4% and shifts atoms by up to 0.09 Å.", "Occupations of the d shells' natural orbitals, out of 1 for each spin, with U = 1.7 eV on Mn: Mn, majority 0.99 × 3, 0.79, 0.45 and minority 0.26, 0.19, 0.12, 0.11, 0.10."]}, "run_times": {"relaxation_and_ground_state": ["The learned potential PET-OMat, first guess at the structure, which DFT may not use (15 atoms): 9 s on 4 vCPUs (AMD EPYC).", "r²SCAN+U single point, 7 runs (15 atoms, spin-polarised): from 14 s to 36 s (both of those: 4×4×4 k-mesh) on 4 vCPUs (AMD EPYC), summing to 3.1 min.", "r²SCAN+U single point, 14 runs (spin-polarised): from 14 s (15 atoms, 240 k-points, light settings) to 63 s (30 atoms, 240 k-points) on 16 vCPUs (AMD EPYC), summing to 7.8 min.", "r²SCAN+U search for the lowest filling of the orbitals (15 atoms, 18 k-points, spin-polarised, light settings): 65 s on 4 vCPUs (AMD EPYC).", "r²SCAN+U relaxation, 4 runs (spin-polarised): from 20 s (15 atoms, 243 k-points, 6 steps) to 75 s (30 atoms, 120 k-points, 6 steps) on 16 vCPUs (AMD EPYC), summing to 2.8 min.", "r²SCAN+U single point (15 atoms, 144 k-points, spin-polarised, light settings): 45 s on 4 vCPUs (AMD EPYC).", "r²SCAN+U single point (30 atoms, 72 k-points, spin-polarised, light settings): 17 s on 16 vCPUs (AMD EPYC).", "r²SCAN+U relaxation (15 atoms, 243 k-points, spin-polarised, 11 steps): 3.1 min on 16 vCPUs (AMD EPYC).", "r²SCAN+U single point with band energies, 4 runs (30 atoms, spin-polarised): from 12 s (18 k-points, bands at 12 k-points) to 44 s (120 k-points, bands at 57 k-points) on 16 vCPUs (AMD EPYC), summing to 2.3 min.", "r²SCAN+U+SOC single point with band energies (30 atoms, 18 k-points, bands at 12 k-points): 2.5 min on 16 vCPUs (AMD EPYC).", "Together these used 5.3 vCPU-hours."]}}